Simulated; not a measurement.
{"series": "Exchange of X in SrX2 with H2O, in the gas", "what_changes": "the ligand X", "about": "These values are gathered from the members' own records, and the series may have further members that aren't given here. A pair of members is compared in the methods that have both. The methods disagree on it if two put it in opposite orders, each by more than any stated margin, and it's otherwise too close to tell if one is within that margin. Signs are counted likewise. A percentage is null where the mean size is within the margin. Agreement between methods doesn't show that they're right.", "quantities": [{"quantity": "the reaction's enthalpy at 298 K, in kJ/mol", "methods_and_checks": ["Single points, in Gaussian bases, on PBE0-D3(BJ) structures, with shared vibrational and spin–orbit terms. CCSD(T) is in a triple-zeta basis, with MP2's correction to quadruple zeta. A member may never have been made. The check that follows covers only the members that are marked as within it. On 30 measured exchange enthalpies (nearly all the mean, per ligand, of replacing all of a centre's halides, methyls or hydrides with HF or water), ωB97M-V is off by a mean of 5 kJ/mol (11%), and passes the marks that were set beforehand."], "members": [{"member": "SrCp2 (X = Cp)", "ωB97M-V": 65.8, "PBE0-D3(BJ)": 69.5, "r²SCAN-D4": 64.2, "ωB97M(2)": 68.7, "CCSD(T)": 68.6}, {"member": "Sr(C5Me5)2 (X = C5Me5, pentamethylcyclopentadienyl)", "ωB97M-V": 40.1, "PBE0-D3(BJ)": 47.5, "r²SCAN-D4": 37.1, "ωB97M(2)": 42.4}, {"member": "Sr(acac)2 (X = acac, acetylacetonato)", "ωB97M-V": 124.3, "PBE0-D3(BJ)": 121.3, "r²SCAN-D4": 119.8, "ωB97M(2)": 125.0, "CCSD(T)": 130.3}, {"member": "Sr(hfac)2 (X = hfac, hexafluoroacetylacetonato)", "ωB97M-V": 150.5, "PBE0-D3(BJ)": 147.8, "r²SCAN-D4": 147.9, "ωB97M(2)": 150.8}, {"member": "Sr(Me-amd)2 (X = Me-amd, N,N'-dimethylacetamidinato)", "ωB97M-V": 32.0, "PBE0-D3(BJ)": 35.3, "r²SCAN-D4": 31.5, "ωB97M(2)": 35.2, "CCSD(T)": 43.1}, {"member": "Sr(iPr-amd)2 (X = iPr-amd, N,N'-diisopropylacetamidinato)", "ωB97M-V": 35.7, "PBE0-D3(BJ)": 38.0, "r²SCAN-D4": 32.4, "ωB97M(2)": 39.2}, {"member": "Sr(dmap)2 (X = dmap, 1-dimethylamino-2-propoxo)", "ωB97M-V": 43.9, "PBE0-D3(BJ)": 44.6, "r²SCAN-D4": 44.8, "ωB97M(2)": 45.7, "CCSD(T)": 53.8}], "agreement": {"margin": 4.0, "all methods": {"on_each_member's_sign": {"agree": 7, "disagree": 0}, "on_each_pair's_order": {"agree": 18, "disagree": 0, "too_close_to_tell": 3}}, "PBE0-D3(BJ) against ωB97M-V": {"on_each_member's_sign": {"agree": 7, "disagree": 0}, "on_each_pair's_order": {"agree": 19, "disagree": 0, "too_close_to_tell": 2}, "mean_difference": 1.67, "mean_absolute_difference_as_percent_of_the_mean_size": 4.7, "mean_absolute_difference_in_changes_between_members_as_percent_of_their_mean_size": 8.3}, "r²SCAN-D4 against ωB97M-V": {"on_each_member's_sign": {"agree": 7, "disagree": 0}, "on_each_pair's_order": {"agree": 19, "disagree": 0, "too_close_to_tell": 2}, "mean_difference": -2.09, "mean_absolute_difference_as_percent_of_the_mean_size": 3.3, "mean_absolute_difference_in_changes_between_members_as_percent_of_their_mean_size": 4.2}, "ωB97M(2) against ωB97M-V": {"on_each_member's_sign": {"agree": 7, "disagree": 0}, "on_each_pair's_order": {"agree": 18, "disagree": 0, "too_close_to_tell": 3}, "mean_difference": 2.1, "mean_absolute_difference_as_percent_of_the_mean_size": 3.0, "mean_absolute_difference_in_changes_between_members_as_percent_of_their_mean_size": 2.8}, "CCSD(T) against ωB97M-V": {"on_each_member's_sign": {"agree": 4, "disagree": 0}, "on_each_pair's_order": {"agree": 6, "disagree": 0}, "mean_difference": 7.45, "mean_absolute_difference_as_percent_of_the_mean_size": 11.2, "mean_absolute_difference_in_changes_between_members_as_percent_of_their_mean_size": 9.6}}}, {"quantity": "the saddle point's enthalpy over the separate reactants at 298 K, in kJ/mol", "methods_and_checks": ["Single points, in Gaussian bases, on PBE0-D3(BJ) structures, with shared vibrational and spin–orbit terms. CCSD(T) is in a triple-zeta basis, with MP2's correction to quadruple zeta. A member may never have been made. The check that follows covers only the members that are marked as within it. A check on 9 measured activation energies (of β-hydride elimination from alkyls of B, Al and Ga, and of the decay of SiH4, Si2H6 and GeH4) missed its marks, as only 5 gave a saddle in PBE0. With ωB97M-V added for such saddles, 9 of the same cases give one, and ωB97M-V is off by a mean of 10 kJ/mol (6.3%), and most on Si2H6, whose saddle lies under its products. Its changes between like molecules are 83% off, and too few are clear for a verdict. Any complex of the two reactants isn't calculated here. Where a Lewis acid meets a base such as NH3 or H2O, the barrier from their complex can be higher by 100 kJ/mol or more."], "members": [{"member": "SrCp2 (X = Cp)", "note": "In enthalpy the saddle lies below the separate products, so parting those takes more than this barrier.", "ωB97M-V": 19.9, "PBE0-D3(BJ)": 13.2, "r²SCAN-D4": -2.3, "ωB97M(2)": 19.9, "CCSD(T)": 16.7}, {"member": "Sr(C5Me5)2 (X = C5Me5, pentamethylcyclopentadienyl)", "note": "The saddle lies below the separate reactants, which first bind to each other. In enthalpy the saddle lies below the separate products, so parting those takes more than this barrier.", "ωB97M-V": -6.4, "PBE0-D3(BJ)": -10.4, "r²SCAN-D4": -26.3, "ωB97M(2)": -7.3}, {"member": "Sr(Me-amd)2 (X = Me-amd, N,N'-dimethylacetamidinato)", "note": "The saddle lies below the separate reactants, which first bind to each other. In enthalpy the saddle lies below the separate products, so parting those takes more than this barrier.", "ωB97M-V": -68.5, "PBE0-D3(BJ)": -74.8, "r²SCAN-D4": -80.9, "ωB97M(2)": -67.9, "CCSD(T)": -68.5}, {"member": "Sr(iPr-amd)2 (X = iPr-amd, N,N'-diisopropylacetamidinato)", "note": "The saddle lies below the separate reactants, which first bind to each other. In enthalpy the saddle lies below the separate products, so parting those takes more than this barrier.", "ωB97M-V": -75.2, "PBE0-D3(BJ)": -78.0, "r²SCAN-D4": -85.8, "ωB97M(2)": -72.7}, {"member": "Sr(dmap)2 (X = dmap, 1-dimethylamino-2-propoxo)", "note": "The saddle lies below the separate reactants, which first bind to each other. In enthalpy the saddle lies below the separate products, so parting those takes more than this barrier.", "ωB97M-V": -93.1, "PBE0-D3(BJ)": -95.2, "r²SCAN-D4": -97.1, "ωB97M(2)": -92.2, "CCSD(T)": -95.2}], "agreement": {"margin": 4.0, "all methods": {"on_each_member's_sign": {"agree": 4, "disagree": 0, "too_close_to_tell": 1}, "on_each_pair's_order": {"agree": 9, "disagree": 0, "too_close_to_tell": 1}}, "PBE0-D3(BJ) against ωB97M-V": {"on_each_member's_sign": {"agree": 5, "disagree": 0}, "on_each_pair's_order": {"agree": 9, "disagree": 0, "too_close_to_tell": 1}, "mean_difference": -4.38, "mean_absolute_difference_as_percent_of_the_mean_size": 8.3, "mean_absolute_difference_in_changes_between_members_as_percent_of_their_mean_size": 4.3}, "r²SCAN-D4 against ωB97M-V": {"on_each_member's_sign": {"agree": 4, "disagree": 0, "too_close_to_tell": 1}, "on_each_pair's_order": {"agree": 10, "disagree": 0}, "mean_difference": -13.8, "mean_absolute_difference_as_percent_of_the_mean_size": 26.3, "mean_absolute_difference_in_changes_between_members_as_percent_of_their_mean_size": 15.5}, "ωB97M(2) against ωB97M-V": {"on_each_member's_sign": {"agree": 5, "disagree": 0}, "on_each_pair's_order": {"agree": 10, "disagree": 0}, "mean_difference": 0.62, "mean_absolute_difference_as_percent_of_the_mean_size": 1.9, "mean_absolute_difference_in_changes_between_members_as_percent_of_their_mean_size": 2.6}, "CCSD(T) against ωB97M-V": {"on_each_member's_sign": {"agree": 3, "disagree": 0}, "on_each_pair's_order": {"agree": 3, "disagree": 0}, "mean_difference": -1.77, "mean_absolute_difference_as_percent_of_the_mean_size": 2.9, "mean_absolute_difference_in_changes_between_members_as_percent_of_their_mean_size": 2.8}}}]}